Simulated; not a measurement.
{"formula": "Lu0.625Bi0.375VO4", "space_group": "I4_1/amd", "property": "random alloy", "of": {"alloy": "Lu1-xBixVO4", "x": 0.375}, "method": {"name": "r²SCAN on a special quasirandom cell of 96 atoms, at 0 K and without the entropy of mixing; the gap is HSE06's without spin–orbit coupling, self-consistent on one k-point, plus what a dense mesh adds in the end members, and with degenerate band edges averaged", "program": "The DFT code, and icet 4.0 for the arrangement"}, "notes": ["In our tests two codes' mixing energies differed by up to 1.3 meV per atom, which here would be 0.03 eV in the interaction parameter.", "The distances are means over each shared site's 8 nearest atoms.", "The formation energy is relative to rhombohedral Bi, hcp Lu (ferromagnetic in r²SCAN, unlike the real metal; the moments lower that metal by about 25 meV per Lu atom), bcc V and O₂ molecules.", "Coordinates of k are in the reciprocal axes of the conventional cell."], "caution": "Some of these results are doubtful; see the notes after them.", "values": {"band_gap_eV": 4.08, "band_gap_with_spin_orbit_eV": 4.05, "gap_type": null, "bowing_at_this_x_eV": null, "end_members_gaps_in_this_structure_eV": {"LuVO4": 4.48, "BiVO4": 3.75}, "mixing_energy_meV_per_atom": 7.1, "interaction_parameter_eV_per_shared_site": 0.183, "formation_energy_eV_per_atom": -2.816, "density_g_per_cm3": 6.29, "volume_Å3_per_atom": 13.32, "volume_above_vegards_law_percent": 0.0, "mean_nearest_neighbour_distances_Å": {"Lu–O": 2.34, "Bi–O": 2.42}}, "structure": {"origin_choice": 2, "cell": {"a": 7.124, "c": 6.302}, "sites": [[{"Lu": 0.625, "Bi": 0.375}, "4a", 0, 0.75, 0.125], ["V", "4b", 0, 0.25, 0.375], ["O", "16h", 0, 0.0654, 0.2019]], "relaxed_in": "r²SCAN", "starting_structure": "one between the relaxed LuVO4 and BiVO4, both begun in the structure of LuVO4, which is a measured one from the Crystallography Open Database"}, "ground_state": {"method": "r²SCAN", "program": "dft", "energy_above_hull_meV_per_atom": 7}, "notes_on_the_results": {"notes": ["The valence top has only 13% of its weight near k = (0, 0, 0.67), unlike an end member's, so the gap counts as neither direct nor indirect. It may be narrower in a larger cell.", "The gap with spin–orbit coupling is HSE06's, less the 0.03 eV that the coupling takes from r²SCAN's gap in this cell.", "The bowing has no value, since a band edge is unlike the end members'. Taken as they stand, the gaps would give 2.06 eV.", "That figure is of the gap from near k = (0, 0, 0.67) to Γ, which is 4.76 eV in LuVO4 and 4.23 in BiVO4.", "The structure is the supercell's average, in LuVO4's symmetry, and the atoms lie up to 0.11 Å from its sites. A learned potential took the relaxation's first steps, and DFT finished it."], "on_the_method": {"known_error": "In our tests on 35 oxides of early transition metals to which it gave over 4 eV, HSE06's gap was always wider than the measured one, mostly an edge of absorption, by 1.0 eV on average."}}, "run_times": {"this_property": ["r²SCAN single point, 2 runs (12 atoms): 7 s (4×4×4 k-mesh, spin-polarised) and 7 s (256 k-points) on 4 vCPUs.", "r²SCAN relaxation (12 atoms, 4×4×4 k-mesh, 5 steps): 8 s on 4 vCPUs (AMD EPYC 9R45).", "r²SCAN single point with band energies, 2 runs (12 atoms, 4×4×4 k-mesh): 4 s (bands at 4 k-points) and 6 s (bands at 60 k-points) on 4 vCPUs (AMD EPYC).", "The learned potential PET-OMat, first guess at the structure, which DFT may not use (12 atoms): 10 s on 4 vCPUs (AMD EPYC).", "r²SCAN single point, 5 runs (12 atoms): from 6 s (4×4×4 k-mesh) to 9 s (6×6×6 k-mesh) on 4 vCPUs (AMD EPYC), summing to 38 s.", "r²SCAN relaxation, 3 runs (12 atoms): from 8 s (32 k-points, 2 steps) to 11 s (45 k-points, 7 steps) on 4 vCPUs (AMD EPYC), summing to 29 s.", "r²SCAN relaxation (96 atoms, 2×2×2 k-mesh, 5 steps): 70 s on 16 vCPUs (AMD EPYC).", "r²SCAN single point with band energies, 5 runs (12 atoms): from 5 s (2×2×2 k-mesh, bands at 2 k-points) to 11 s (4×4×4 k-mesh, bands at 61 k-points) on 4 vCPUs (AMD EPYC), summing to 40 s.", "r²SCAN single point with band energies (96 atoms, 1 k-point, bands at 2 k-points): 21 s on 16 vCPUs (AMD EPYC).", "The learned potential PET-MAD, relaxations of the shaken end members, with the choice of their supercell (96 atoms): 59 s on 4 vCPUs (AMD EPYC).", "HSE06 single point with band energies, 4 runs (12 atoms, bands at 2 k-points): from 11 s (32 k-points) to 14 s (2×2×2 k-mesh) on 16 vCPUs (AMD EPYC), summing to 52 s.", "icet and the learned potential PET-MAD, search for a special quasirandom structure, and its relaxation to start DFT from (96 atoms): 32 s on 4 vCPUs (AMD EPYC).", "r²SCAN+SOC single point with band energies, 2 runs (12 atoms, 2×2×2 k-mesh, bands at 2 k-points): 9 to 10 s each on 4 vCPUs (AMD EPYC).", "r²SCAN+SOC single point with band energies (96 atoms, 1 k-point, bands at 2 k-points): 74 s on 16 vCPUs (AMD EPYC).", "HSE06 single point with unfolded bands (96 atoms, 1 k-point, bands at 2 k-points): 20 min on 16 vCPUs (AMD EPYC).", "Together these used 6.6 vCPU-hours.", "Its runs, timed or not, include those on its pure end members."]}}